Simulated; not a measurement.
{"formula": "WSe2", "space_group": "P6_3/mmc", "property": "point defect", "of": {"defect": "Ag on W's site"}, "method": {"name": "r²SCAN+rVV10 supercell at one k-point, searched from several starting structures in PBEsol, corrected for its size, and set against HSE06's band edges, with the energies of the states that are stable or nearly so from a larger supercell of 114 atoms", "program": "VASP 6.6.1, with our DFT code for the band edges and the permittivity, and pydefect 0.10.1 for the correction", "known_error": "Twenty-nine levels of Ti to Cu, nearly all in tetrahedral semiconductors, were 0.2 eV from measured ones on average, but both in gaps of over 3.5 eV were 0.8 too high; formation energies were 0.5 eV off for Schottky and Frenkel pairs, nearly all in halides, and a like calculation of neutral oxygen vacancies was 0.8 eV off; those tests had no larger supercell and no 4d or 5d guest."}, "notes": ["Charges from +3 to −4 were calculated, in a supercell of 54 atoms whose images lie 9.9 Å apart. There, at one mean-value k-point, away from Γ, VASP relaxed 40 defect structures with PBEsol, and then, with r²SCAN+rVV10, the best at each charge that the defect held. A relaxation stops, often at its first step in the second functional, once it is predicted to gain under 4 meV more in the first or 8 meV in the second, and that gain is counted. One that runs out of steps may have up to 50 meV left. The size correction (after Kumagai and Oba) uses a static permittivity of 6.4 to 14.6 by axis.", "The remaining notes are on the crystal's structure and ground state.", "The gap in r²SCAN+rVV10 is typically 20 to 30% too narrow, by our tests."], "caution": "Some of these results are doubtful; see the notes after them.", "values": {"host_band_gap_eV": 1.5, "stable_charges": [1, 0, -1, -2], "further_charges_may_be_stable": true, "transition_levels": [{"charges": "+1/0", "above_valence_band_eV": 0.18, "below_conduction_band_eV": 1.32}, {"charges": "0/-1", "above_valence_band_eV": 0.68, "below_conduction_band_eV": 0.82}, {"charges": "-1/-2", "above_valence_band_eV": 1.14, "below_conduction_band_eV": 0.36}], "formation_energy_with_fermi_level_at_valence_band_top_eV": {"+2": 3.88, "+1": 3.57, "0": 3.75, "-1": 4.44, "-2": 5.58, "-3": 7.21, "-4": 9.12}, "formation_energy_with_fermi_level_in_mid_gap_eV": 3.69, "growth_for_these_energies": {"favours_the_defect": "most", "chemical_potentials_from_elements_at_0_K_eV": {"Ag": -0.16, "W": -1.74}, "in_equilibrium_with": ["solid AgSe₂ (structure by analogy)"]}, "capture_of_a_carrier": {"charge_before": 0, "captures": "electron", "zero_phonon_line_eV": 0.82, "relaxation_energy_eV": 0.08, "mean_phonon_energy_meV": null, "huang_rhys_factor": null, "classical_barrier_to_nonradiative_capture_eV": null, "emission_peak_if_radiative_eV": 0.74, "emission_width_at_300_K_eV": 0.15}}, "structure": {"cell": {"a": 3.3, "c": 13.149}, "sites": [["W", "2c", "1/3", "2/3", 0.25], ["Se", "4f", "1/3", "2/3", 0.6233]], "relaxed_in": "r²SCAN+rVV10", "starting_structure": "a measured one from the Crystallography Open Database"}, "ground_state": {"method": "r²SCAN+rVV10", "program": "our DFT code", "energy_above_hull_meV_per_atom": 0, "magnetic_order": "none"}, "notes_on_the_results": {"notes": ["Aligned by the mean electrostatic potential, HSE06's valence-band top lies 0.18 eV below r²SCAN+rVV10's, and its conduction-band bottom 0.20 eV above r²SCAN+rVV10's, whose gap is 1.12 eV with the supercell's settings. These values leave out spin–orbit coupling, which narrows the ground state's gap by 0.08 eV. Unless it is said below, a deep level stays put while those edges move, so its depth changes by that edge's shift.", "With r²SCAN+rVV10, VASP also relaxed the states that are stable or nearly so in a larger supercell, of 114 atoms whose images lie 14.4 Å apart, and corrected them likewise. That changed their energies by +0.15 eV at +1, +0.12 eV at 0, +0.07 eV at −1, −0.04 eV at −2, +0.06 eV at −3 and +0.28 eV at −4. The results include those changes, while the structures, the relaxation that follows a capture and any other state's energy are the first cell's. Counting from the valence-band top, the first cell alone gave (+1/0) at 0.21 eV; (0/−1) at 0.74 eV; (−1/−2) at 1.25 eV. A still larger cell might move (−1/−2) by up to as much again, either way.", "At a charge of −2, with one unpaired electron and 63% of the atoms' spin on three W, it has 6 Se at 2.56 to 3.04 Å and 2 W at 2.95 to 3.03 Å, where W had 6 Se at 2.53 Å, and lies 0.4 Å off the site. At a charge of −1, it has 6 Se at 2.58 to 3.06 Å and 2 W at 3.02 Å, where W had 6 Se at 2.53 Å, and lies 0.4 Å off the site. At a charge of 0, with one unpaired electron and 71% of the atoms' spin on one Ag and four Se, it has 6 Se at 2.56 to 3.12 Å and 2 W at 2.99 Å, where W had 6 Se at 2.53 Å, and lies 0.4 Å off the site. At a charge of +1, with two unpaired electrons and 81% of the atoms' spin on one Ag and six Se, it has 6 Se at 2.60 to 2.72 Å and 2 W at 3.11 Å, where W had 6 Se at 2.53 Å and 2 W at 3.30 Å, and lies 0.3 Å off the site.", "At a charge of 0 the defect can capture an electron from the conduction-band bottom, which frees 0.82 eV. The atoms then move, by 1.6 amu^½ Å in mass-weighted distance, and give 0.08 eV to phonons, so the emission peaks at 0.74 eV. They relax too little within the cell for the phonons' energy to be told from noise, but by a classical estimate the band is 0.15 eV wide at half its height at 300 K. As it came, that energy is 21 meV, for a Huang–Rhys factor of 3.6, which is only for information. The two states' parabolas cross 1.8 eV up, which is the classical barrier to capture without light. Any error in HSE06's gap passes into these energies. This isn't the light of a transition within Ag's own d or f shells, which wasn't calculated. With so little relaxation the barrier can't be told from noise either. In our tests in GaN, this method's emission peaks were 0.15 to 0.9 eV too low.", "Where Ag has a partly filled d or f shell, its levels are less sure, since r²SCAN misplaces such a shell. The spin isn't settled, since in the first supercell, with no unpaired electrons the charge of +1 lies only about 0.01 eV higher than with two; and with three unpaired electrons the charge of 0 lies only about 0.08 eV higher than with one; and with two unpaired electrons the charge of −1 lies only about 0.01 eV higher than with none; and with three unpaired electrons the charge of −2 lies only about 0.05 eV higher than with one. At a charge of +2 a state with one unpaired electron lay lowest in PBEsol, but had some of its charge in a band. So the one that was kept, with three unpaired electrons, may be an excited state, and that charge more stable than it seems. Not every starting structure settled in the search for a distortion that traps a hole at a charge of −1, so a lower state at a charge of 0 may have been missed.", "These further numbers aren't settled. At a charge of 0 the search for a trapped hole found one that is bound by 0.73 eV, but its level reached the gap's other edge, where this method can't follow it. The distortion that traps the hole costs 0.03 eV, so that its light would peak at 0.74 eV.", "At a charge of +2, where it isn't stable, the last carriers may be the band's own, which only so small a cell holds near the defect. Each charge's spin was chosen at a k-point that splits degenerate levels, and in PBEsol unless another came close there, so a higher one may be the true one. Only the nearest neighbours are listed, so longer bonds may be left out.", "The functionals r²SCAN+rVV10 and HSE06 agree that this defect can turn positive (a donor level) or negative (an acceptor level), and that it is stable at a charge of +1, 0, −1 and −2. A level counts here however deep it is, and needn't dope the crystal. Further charges may be stable in r²SCAN+rVV10. Of the levels that can be compared, (−1/−2) differs most: r²SCAN+rVV10 and HSE06 put it 76% and 82% of the way up their gaps, and differ by 6% of the gap. These results aren't independent: the hybrid starts from r²SCAN+rVV10's structures and spins and tries no other charge, and r²SCAN+rVV10 takes HSE06's band edges. The defect wasn't calculated in DD-RSH-CAM.", "Across a series of dopants on W's site in this crystal, r²SCAN+rVV10, HSE06 and DD-RSH-CAM mostly agree on the trend of the levels that all three give as values. Among 15 dopants, 109 pairs of those levels have the same charges and lie at least 5% of the gap apart in some functional, and all three put 108 of these pairs in the same order. That leaves out any level that one of them doesn't settle, on which they may agree less. On whether a dopant can turn positive, negative, both or neither anywhere in the gap, they agree for 13 of the 15 whose stable charges all three give."]}, "run_times": {"this_property": ["Our DFT code, r²SCAN single point, 2 runs (6 atoms): 4 s (363 k-points) and 6 s (98 k-points) on 4 vCPUs.", "Our DFT code, r²SCAN single point with band energies, 3 runs (6 atoms): from 4 s (98 k-points, bands at 27 k-points) to 15 s (243 k-points, bands at 4 k-points) on 4 vCPUs, summing to 28 s.", "Our DFT code, HSE06 single point with band energies (6 atoms, 128 k-points, bands at 3 k-points): 21 s on 16 vCPUs (AMD EPYC).", "Our DFT code, r²SCAN DFPT Γ-point phonons, permittivity and Born charges with their ground state (6 atoms, 128 k-points, further k-points of its own for the field's response): 44 s on 4 vCPUs (AMD EPYC 9R45).", "pydefect, finite-size charge corrections, 60 runs: 2 to 4 s each on 4 vCPUs, summing to 2.9 min.", "Its runs, timed or not, include those on the perfect crystal, and any on an element, but not those behind its hull of competing phases."]}}